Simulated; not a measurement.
{"subject": "GaP with Zn on 3.12% of the Ga sites (7.7×10²⁰ cm⁻³)", "series": ["Dopants on 3.12% of the Ga sites of GaP (7.7×10²⁰ cm⁻³)", "Zn on Ga in GaP"], "host": {"name": "GaP", "space_group": "F-43m", "conventional_vectors_ang": {"a": [5.452, 0.0, 0.0], "b": [0.0, 5.452, 0.0], "c": [0.0, 0.0, 5.452]}, "about": "Its lattice was relaxed beforehand in our DFT code, with r²SCAN.", "conduction_edge_at": "0.86 of the way from Γ to X", "valence_edge_at": "Γ"}, "cell": {"about": "One neutral dopant in a periodic cell with the undoped lattice, so the dopants form an ordered array, all of them substitutional, with no pairs, clusters or compensating defects. It doesn't show whether so much can be dissolved, or how much of it would be active in a real sample. In particular, one neutral dopant can't form a negative DX centre by taking another's electron.", "formula": "Ga31P32Zn", "nearest_dopants_apart_ang": 10.9, "vectors_ang": [[10.904, 0.0, 0.0], [0.0, 10.904, 0.0], [0.0, 0.0, 10.904]]}, "structure": {"method": "r²SCAN in VASP 6.6.1 (our patched build), on a k-mesh of 3×3×3, through Γ, with our own optimiser. PBEsol first relaxed 6 starts with no symmetry in a cell of 64 atoms: the dopant on its site, with its neighbours moved out or in, with a bond broken in either of two ways, and shaken. r²SCAN then relaxed the lowest few there, each with the symmetry that it nearly had, and the best once more with no symmetry and a bond stretched. A form with less symmetry is taken only if it's lower by about 0.03 eV. In r²SCAN, a dopant whose valence differs from the replaced atom's began with a moment, and unless one is given lost it, or was lower without it. A hybrid's own relaxation, which wasn't run, might trap a carrier that this leaves free.", "site": "Ga site, beside 4 P", "point_group": "-43m", "keeps_the_site's_symmetry": true, "dopant's_move_ang": 0.0, "bonds_ang": ["P 2.348", "P 2.348", "P 2.348", "P 2.348"], "the_replaced_atom's_bonds_ang": ["P 2.361", "P 2.361", "P 2.361", "P 2.361"], "atoms_near_the_dopant_ang": ["Zn 0.000 0.000 0.000", "P -1.356 -1.356 1.356", "P -1.356 1.356 -1.356", "P 1.356 -1.356 -1.356", "P 1.356 1.356 1.356", "Ga 0.020 2.716 2.716", "Ga -0.020 2.716 -2.716", "Ga -0.020 -2.716 2.716", "Ga 0.020 -2.716 -2.716", "Ga 2.716 0.020 2.716", "Ga 2.716 -0.020 -2.716", "Ga 2.716 2.716 0.020", "Ga 2.716 -2.716 -0.020", "Ga -2.716 -0.020 2.716", "Ga -2.716 0.020 -2.716", "Ga -2.716 2.716 -0.020", "Ga -2.716 -2.716 0.020"]}, "lattice_strain": {"method": "r²SCAN in VASP 6.6.1 (our patched build): the doped cell's stress, less the undoped cell's and corrected for the plane waves' cutoff and the forces left on its atoms, over the host's stiffness. This is the strain that would free the cell, to first order, averaged over the dopant's orientations. It includes the free carriers' own effect. The bands below are at the undoped lattice, and the gap's further change is the undoped host's under this strain, in r²SCAN.", "known_error": "Against measured lattices, for 17 dopants in Si, Ge, diamond, GaAs, GaSb and two oxides, the median error in the strain over the dopants' density was 0.25 Å³, or 9%, with every sign right, which passed our check. In those oxides, Nb's in SrTiO₃ was 1% too large, and Sn's in In₂O₃ 37% too small. It has no layered host.", "mean_linear_strain_percent": -0.037, "linear_strain_over_the_dopants'_density_ang3": -0.48, "gap's_further_change_eV": -0.002}, "bands": {"method": "Each method is a self-consistent run in VASP 6.6.1 (our patched build) on the structure above, with a Gaussian smearing of 0.08 eV and no spin–orbit coupling. Our own script unfolds its orbitals by projecting them on the host's Bloch states. A doped cell's band edge is where most of the weight of the host's edge state has gone, so the dopant's own states may lie in the gap beyond it. Where the dopant splits degenerate states, an edge or valley is the mean of those that fold onto one k-point of the cell. Changes are from the same cell with no dopant, and an edge's own shift is against the mean potential at the cores of the host's atoms beyond the dopant's neighbours. A share on an atom is that of the weight within all the atoms' spheres. Carriers count as free where over half of their orbital (or 35%, if that gives a whole number of them) lies on the host's few states nearest the edge, or nearly all on its nearest dozen, and the edge itself holds some. Two filled orbitals that share one such state evenly count as one. The plane waves reach 430 eV, with the PAW files Ga_d_GW, P_GW and Zn_GW. The undoped host's Fermi surface for that many carriers comes from fine k-meshes of its primitive cell, in the same method, at 0 K, and gives the rigid bands' values. The unfolded band's shift and slope at 4 pairs of k-points then give the values with the dopant, and those with the same carriers in a uniform background in its place. Those points lie away from the array's Bragg planes, on HSE06's surface for the nearest of 0.5, 1, 2 or 3 carriers in the cell. An ordered array also slows an orbital just by mixing in the host's states that it folds nearby, as a random alloy wouldn't. So the slope is divided by that which the same mixture of up to 14 of the nearest would have in the rigid bands. The Fermi level and the edges keep the array's repulsion between those states, except among nearly level ones, whose mean is taken. The optical mass is ne²/ε₀ωp², with ωp unscreened, so a measured plasma edge lies lower by about √ε∞. It has no enhancement by phonons. None of these functionals has the carriers' dynamical screening, which narrows a real doped crystal's gap, and only the hybrid has part of their exchange. The array folds host states near the valence edge onto each other, and the dopant's self-consistent potential mixes them. The scattering potential is the root-mean-square matrix element between those that first become nearly level, about 0.27 eV from the edge and 0.58 Å⁻¹ apart, times the cell's volume. Where a second band is nearly level at the same wavevector, the mean includes the element with it too, which may be zero by symmetry. In the Born approximation the rate of scattering between them goes as its square. It isn't a mobility, and says nothing of scattering between other states. It's left out where the dopant mixes them strongly with further levels.", "known_error": "The masses missed our check against measured plasma energies: for 10 pairs of host and dopant, HSE06's median error was 32%, and the meta-GGAs' 19 to 34%. In HSE06, Mo in In₂O₃ got no mass, and counts as a miss. P in Ge was within 1%, Sn in In₂O₃ about 10% too light, C in GaAs 45% too heavy, and Nb in SrTiO₃ 65% too light. Two labs' masses for Al in ZnO themselves differ by a factor of 1.8. The rise of the absorption edge, or of the Fermi level over the valence edge, missed our check: for 10 donors in oxides and GaN, HSE06's was always above the measured one, by a median of 0.24 eV, or 82%, and the meta-GGAs' by 0.23 to 0.29 eV. It had the right order in 39 of the 41 pairs of one lab's samples that differ by over 0.05 eV. The gap's narrowing by carriers missed our check: for Si in β-Ga₂O₃ and Zn in GaAs, HSE06 gave only about 12% of that inferred from measurements, and the meta-GGAs about 5%. In our tests on F in ZnO and Al in Si, a cutoff of 620 eV with finer grids moved the meta-GGAs' change of gap, Fermi level and mass by at most 1%. For Al in 54 atoms of Si, a finer k-mesh moved HSE06's by 3%, 1% and under 1%. The array's shape matters. For 147 dopants in two shapes of cell, scaled to one concentration, r²SCAN's change of gap differed by a median of 0.012 eV (28% of it), and for one in ten by over 0.04 eV, or more than its own size. Between two shapes of cell, for 120 donors and acceptors in r²SCAN, the dopant's effect on the Fermi level differed by a median of 0.006 eV (2% of its depth), and for one in ten by over 0.04 eV (9%). Its effect on the mass differed by under 4% of the mass for nine in ten.", "HSE06, a screened hybrid": {"k_mesh": "2×2×2, shifted off Γ", "spin": "It was run without spin.", "outcome": "Each dopant gives 1 free hole to the host's valence band, or 7.7×10²⁰ cm⁻³.", "undoped_gap_eV": 2.262, "gap_change_eV": -0.048, "conduction_edge": {"shift_eV": 0.063, "weight_kept_percent": 99, "on_the_dopant_percent": 0.8}, "valence_edge": {"shift_eV": 0.112, "weight_kept_percent": 98, "on_the_dopant_percent": 1.9}, "next_valleys": [{"band": "conduction", "at": "L", "from_the_edge_when_undoped_eV": 0.24, "change_eV": -0.008}, {"band": "conduction", "at": "Γ", "from_the_edge_when_undoped_eV": 0.508, "change_eV": 0.002}], "free_holes": {"with_the_dopant": {"fermi_level_below_the_valence_edge_eV": 0.216, "fermi_level_below_the_conduction_edge_eV": 2.43, "optical_mass_in_electron_masses": 0.446, "unscreened_plasma_energy_eV": 1.54}, "undoped_in_a_uniform_background": {"gap_change_eV": 0.001, "fermi_level_below_the_valence_edge_eV": 0.223, "optical_mass_in_electron_masses": 0.443, "unscreened_plasma_energy_eV": 1.55}, "undoped_with_rigid_bands": {"fermi_level_below_the_valence_edge_eV": 0.219, "optical_mass_in_electron_masses": 0.445, "unscreened_plasma_energy_eV": 1.55, "states_at_the_fermi_level_per_eV_cm3": 5.4e+21}}, "band_at_the_fermi_surface": {"slope_over_the_undoped_band's": 1.0, "at_each_pair_of_k_points": [1.01, 1.0, 1.0, 1.0], "with_only_the_seven_nearest_put_down_to_the_array": 0.99, "with_the_array's_own_slowing": 0.97, "weight_kept_percent": 95, "on_the_dopant_percent": 2.3, "mostly_in_its_shell": "p", "on_the_replaced_atom_when_undoped_percent": 0.8}, "scattering_potential_for_holes_eV_ang3": 47.0}, "r²SCAN, a meta-GGA": {"k_mesh": "6×6×6, shifted off Γ", "spin": "It was run without spin.", "outcome": "Each dopant gives 1 free hole to the host's valence band, or 7.7×10²⁰ cm⁻³.", "undoped_gap_eV": 1.85, "gap_change_eV": -0.028, "conduction_edge": {"shift_eV": 0.063, "weight_kept_percent": 99, "on_the_dopant_percent": 0.8}, "valence_edge": {"shift_eV": 0.09, "weight_kept_percent": 97, "on_the_dopant_percent": 2.2}, "next_valleys": [{"band": "conduction", "at": "L", "from_the_edge_when_undoped_eV": 0.184, "change_eV": -0.007}, {"band": "conduction", "at": "Γ", "from_the_edge_when_undoped_eV": 0.486, "change_eV": 0.002}], "free_holes": {"with_the_dopant": {"fermi_level_below_the_valence_edge_eV": 0.208, "fermi_level_below_the_conduction_edge_eV": 2.03, "optical_mass_in_electron_masses": 0.455, "unscreened_plasma_energy_eV": 1.53}, "undoped_in_a_uniform_background": {"gap_change_eV": 0.024, "fermi_level_below_the_valence_edge_eV": 0.215, "optical_mass_in_electron_masses": 0.452, "unscreened_plasma_energy_eV": 1.53}, "undoped_with_rigid_bands": {"fermi_level_below_the_valence_edge_eV": 0.216, "optical_mass_in_electron_masses": 0.45, "unscreened_plasma_energy_eV": 1.54, "states_at_the_fermi_level_per_eV_cm3": 5.5e+21}, "rigid_bands'_change_with_spin_orbit_coupling": {"fermi_level's_depth_eV": 0.026, "optical_mass_percent": 5}}, "band_at_the_fermi_surface": {"slope_over_the_undoped_band's": 0.99, "at_each_pair_of_k_points": [0.99, 0.99, 0.99, 0.99], "with_only_the_seven_nearest_put_down_to_the_array": 0.98, "with_the_array's_own_slowing": 0.96, "weight_kept_percent": 94, "on_the_dopant_percent": 2.7, "mostly_in_its_shell": "p", "on_the_replaced_atom_when_undoped_percent": 0.8}, "scattering_potential_for_holes_eV_ang3": 47.0}, "TASK, a meta-GGA made for band gaps": {"k_mesh": "6×6×6, shifted off Γ", "spin": "It was run without spin.", "outcome": "Each dopant gives 1 free hole to the host's valence band, or 7.7×10²⁰ cm⁻³.", "undoped_gap_eV": 2.371, "gap_change_eV": -0.035, "conduction_edge": {"shift_eV": 0.068, "weight_kept_percent": 99, "on_the_dopant_percent": 0.7}, "valence_edge": {"shift_eV": 0.103, "weight_kept_percent": 97, "on_the_dopant_percent": 2.3}, "next_valleys": [{"band": "conduction", "at": "L", "from_the_edge_when_undoped_eV": 0.232, "change_eV": -0.007}, {"band": "conduction", "at": "Γ", "from_the_edge_when_undoped_eV": 0.797, "change_eV": 0.004}], "free_holes": {"with_the_dopant": {"fermi_level_below_the_valence_edge_eV": 0.22, "fermi_level_below_the_conduction_edge_eV": 2.556, "optical_mass_in_electron_masses": 0.436, "unscreened_plasma_energy_eV": 1.56}, "undoped_with_rigid_bands": {"fermi_level_below_the_valence_edge_eV": 0.229, "optical_mass_in_electron_masses": 0.43, "unscreened_plasma_energy_eV": 1.57, "states_at_the_fermi_level_per_eV_cm3": 5.2e+21}}, "band_at_the_fermi_surface": {"slope_over_the_undoped_band's": 0.99, "at_each_pair_of_k_points": [0.99, 0.99, 0.98, 0.98], "with_only_the_seven_nearest_put_down_to_the_array": 0.97, "with_the_array's_own_slowing": 0.96, "weight_kept_percent": 94, "on_the_dopant_percent": 2.9, "mostly_in_its_shell": "d", "on_the_replaced_atom_when_undoped_percent": 0.8}, "scattering_potential_for_holes_eV_ang3": 51.0}, "LAK, a meta-GGA made for gaps and bonding": {"k_mesh": "6×6×6, shifted off Γ", "spin": "It was run without spin.", "outcome": "Each dopant gives 1 free hole to the host's valence band, or 7.7×10²⁰ cm⁻³.", "undoped_gap_eV": 2.245, "gap_change_eV": -0.034, "conduction_edge": {"shift_eV": 0.064, "weight_kept_percent": 99, "on_the_dopant_percent": 0.8}, "valence_edge": {"shift_eV": 0.098, "weight_kept_percent": 97, "on_the_dopant_percent": 2.5}, "next_valleys": [{"band": "conduction", "at": "L", "from_the_edge_when_undoped_eV": 0.23, "change_eV": -0.007}, {"band": "conduction", "at": "Γ", "from_the_edge_when_undoped_eV": 0.665, "change_eV": 0.009}], "free_holes": {"with_the_dopant": {"fermi_level_below_the_valence_edge_eV": 0.198, "fermi_level_below_the_conduction_edge_eV": 2.41, "optical_mass_in_electron_masses": 0.487, "unscreened_plasma_energy_eV": 1.48}, "undoped_in_a_uniform_background": {"gap_change_eV": 0.021, "fermi_level_below_the_valence_edge_eV": 0.207, "optical_mass_in_electron_masses": 0.482, "unscreened_plasma_energy_eV": 1.49}, "undoped_with_rigid_bands": {"fermi_level_below_the_valence_edge_eV": 0.208, "optical_mass_in_electron_masses": 0.48, "unscreened_plasma_energy_eV": 1.49, "states_at_the_fermi_level_per_eV_cm3": 5.7e+21}}, "band_at_the_fermi_surface": {"slope_over_the_undoped_band's": 0.98, "at_each_pair_of_k_points": [0.99, 0.99, 0.98, 0.98], "with_only_the_seven_nearest_put_down_to_the_array": 0.97, "with_the_array's_own_slowing": 0.95, "weight_kept_percent": 93, "on_the_dopant_percent": 3.2, "mostly_in_its_shell": "d", "on_the_replaced_atom_when_undoped_percent": 0.8}, "scattering_potential_for_holes_eV_ang3": 51.0}, "agreement": "The methods agree on the number of free carriers. At the undoped lattice the gap narrows in HSE06, r²SCAN, TASK and LAK. Against the rigid bands', the optical mass changes by no more than 8% in HSE06, r²SCAN, TASK and LAK."}, "run_times": ["PBEsol relaxation of a doped cell in VASP, 6 runs (64 atoms): 190 to 382 s each on 8 vCPUs (AMD EPYC, Intel Xeon).", "r²SCAN relaxation of a doped cell in VASP, 2 runs (64 atoms): 945 to 3,930 s each on 32 vCPUs (AMD EPYC).", "r²SCAN bands of the doped cell in VASP (64 atoms): 1,252 s on 32 vCPUs (AMD EPYC).", "r²SCAN stress of the doped cell in VASP (64 atoms): 1,273 s on 32 vCPUs (AMD EPYC).", "r²SCAN stress of the undoped cell in VASP (64 atoms): 1,033 s on 32 vCPUs (Intel Xeon).", "r²SCAN bands of the undoped cell in VASP (64 atoms): 850 s on 32 vCPUs (Intel Xeon).", "r²SCAN bands of the undoped cell with carriers in a uniform background in VASP (64 atoms): 837 s on 32 vCPUs (AMD EPYC).", "TASK bands of the doped cell in VASP (64 atoms): 2,516 s on 32 vCPUs (AMD EPYC).", "TASK bands of the undoped cell in VASP (64 atoms): 3,886 s on 32 vCPUs (AMD EPYC).", "the undoped cell's bands in VASP, with no result, 2 runs: 4,205 to 4,644 s each on 32 vCPUs (AMD EPYC, Intel Xeon).", "LAK bands of the doped cell in VASP (64 atoms): 775 s on 32 vCPUs (Intel Xeon).", "LAK bands of the undoped cell in VASP (64 atoms): 1,204 s on 32 vCPUs (AMD EPYC).", "LAK bands of the undoped cell with carriers in a uniform background in VASP (64 atoms): 967 s on 32 vCPUs (Intel Xeon).", "HSE06 bands of the doped cell in VASP (64 atoms): 7,587 s on 32 vCPUs (Intel Xeon).", "HSE06 bands of the undoped cell in VASP (64 atoms): 6,971 s on 32 vCPUs (AMD EPYC).", "HSE06 bands of the undoped cell with carriers in a uniform background in VASP (64 atoms): 6,641 s on 32 vCPUs (Intel Xeon)."]}